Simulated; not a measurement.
{"formula": "Sb2Te2Se", "space_group": "R-3m", "property": "a calculation that gave no result", "of": {"calculation": "band gap's change with temperature"}, "method": {"name": "the non-adiabatic theory of Allen, Heine and Cardona, with r²SCAN's electrons and harmonic phonons from displaced atoms in a supercell", "program": "dft"}, "notes": ["The remaining notes are on the crystal's structure and ground state.", "The ground state's two gaps alone don't show whether spin–orbit coupling has inverted the bands.", "Without spin–orbit coupling, a narrow gap in r²SCAN+rVV10 of a compound of Sb, Te, Hg or Tl can be too wide as well as too narrow.", "With spin–orbit coupling a gap in r²SCAN+rVV10 is usually too narrow, unless the bands are inverted, so it needn't be nearer the real one than the gap without."], "caution": "The crystal's structure or ground state is in some doubt; see the notes after the results.", "structure": {"cell": {"a": 4.199, "c": 30.499}, "sites": [["Sb", "6c", 0, 0, 0.3919], ["Te", "6c", 0, 0, 0.218], ["Se", "3a", 0, 0, 0]], "relaxed_in": "r²SCAN+rVV10", "starting_structure": "a measured one from the Crystallography Open Database"}, "ground_state": {"method": "r²SCAN+rVV10", "program": "dft", "energy_above_hull_meV_per_atom": 0, "magnetic_order": "none"}, "notes_on_the_results": {"notes": ["The long polar waves need the crystal's Born charges, which couldn't be had. In r²SCAN the least direct gap is under 0.3 eV, which is too small for us to rely on the response to a field.", "The remaining notes are on the crystal's structure and ground state.", "Learned potentials relaxed some other structures of this formula and put them higher, and DFT didn't calculate them, so one may still be lower."]}, "run_times": {"this_calculation": ["r²SCAN single point (5 atoms, 338 k-points): 9 s on 4 vCPUs (AMD EPYC).", "r²SCAN DFPT permittivity and Born charges with their ground state (5 atoms, 338 k-points, further k-points of its own for the field's response): 42 s on 16 vCPUs (AMD EPYC).", "The learned potential PET-OMAD, relaxation, and quasi-harmonic phonons in supercells (5-atom unit cell): 50 s on 4 vCPUs (Intel Xeon).", "r²SCAN+rVV10 single point, 4 runs (5 atoms, 338 k-points): 8 to 9 s each on 4 vCPUs (AMD EPYC), summing to 34 s.", "r²SCAN+rVV10 single point with band energies, 4 runs (5 atoms, 169 k-points, bands at 88 k-points): 11 to 12 s each on 4 vCPUs (AMD EPYC), summing to 45 s.", "Together these used 20 vCPU-minutes."]}}